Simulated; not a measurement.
{"formula": "Rb2SrSn2S4", "space_group": "C2/m", "property": "spin–orbit splittings at the band edges", "method": {"name": "r²SCAN with spin–orbit coupling", "program": "dft", "known_error": "In our tests on 11 semiconductors with no atom heavier than tellurium, r²SCAN's split-off energies were typically 5% under the measured ones (in Carrier and Wei, arXiv:cond-mat/0403409), while its gaps are usually too narrow, and its spin splittings have had only one test against measurement (Sakano et al., arXiv:1205.3005)."}, "notes": ["The bands, and so the gap, were made self-consistent with spin–orbit coupling, with no atom moved.", "The crystal has an inversion, which with time reversal keeps every level twofold, so no band's spins are split.", "Coordinates of k are in the reciprocal axes of the conventional cell."], "caution": "The crystal's structure or ground state is in some doubt; see the notes after the results.", "values": {"r²SCAN_gap_without_the_coupling_eV": 1.12, "r²SCAN_gap_with_the_coupling_eV": 1.1, "valence_top_at": "near k = (0.04, 0.12, 0.42)", "conduction_bottom_at": "near k = (0.21, 0, −0.04)", "valence_spin_splitting_meV": 0, "valence_spin_splitting_coefficient_α_eV_Å": 0, "conduction_spin_splitting_meV": 0, "conduction_spin_splitting_coefficient_α_eV_Å": 0}, "structure": {"cell": {"a": 17.508, "b": 4.085, "c": 8.462, "beta": 118.15}, "sites": [["Rb", "4i", 0.114, 0, 0.539], ["Sr", "2a", 0, 0, 0], ["Sn", "4i", 0.3044, 0, 0.9446], ["S", "4i", 0.1868, 0, 0.2468], ["S", "4i", 0.4542, 0, 0.2034]], "relaxed_in": "r²SCAN+rVV10", "starting_structure": "a calculated one from the Alexandria database"}, "ground_state": {"method": "r²SCAN+rVV10", "program": "dft", "energy_above_hull_meV_per_atom": 36, "magnetic_order": "none"}, "notes_on_the_results": {"notes": ["Without the coupling, neither edge is a threefold level that lies clear of the other bands, so no split-off energy is given.", "The remaining notes are on the crystal's structure and ground state.", "At its size, the gap in r²SCAN+rVV10 is typically 20 to 40% too narrow, by our tests, and can be under half the real one."]}, "run_times": {"this_property": ["r²SCAN single point, 2 runs (9 atoms): 14 s (40 k-points) and 24 s (135 k-points) on 4 vCPUs (Intel Xeon).", "r²SCAN single point with band energies (9 atoms, 40 k-points, bands at 86 k-points): 8 s on 16 vCPUs (Intel Xeon).", "r²SCAN single point with band energies (9 atoms, 40 k-points, bands at 20 k-points): 32 s on 4 vCPUs (Intel Xeon).", "r²SCAN+SOC single point with band energies (9 atoms, 40 k-points, with a search for the band edges over many further k-points): 20 s on 16 vCPUs (Intel Xeon).", "Together these used 12 vCPU-minutes."]}}